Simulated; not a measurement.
{"formula": "Na2Zn3(SeO3)4", "space_group": "C2/c", "property": "the gap in a hybrid whose share of exact exchange follows the crystal's screening", "method": {"name": "a dielectric-dependent hybrid, starting from the crystal as relaxed in r²SCAN", "program": "dft", "run_in": "DD-r²SCANH with spin–orbit coupling", "in_general": "DD-r²SCANH is r²SCAN with a share 1/ε∞ of exact exchange at every range. Elements beyond Ni bring spin–orbit coupling, except beside some lanthanides. Zero-point motion, narrowing wide gaps by up to 1 eV, is omitted. Allowing for both, over 39 solids (Riemelmoser et al., 2026, Nat. Commun. 17, 8323) its mean error was 0.1 eV for gaps under 4.5 eV and 0.4 above. HSE06 rivals it only below 2 eV. The DFT code gives the permittivity and the levels, and our own scripts find the band edges among them.", "caveats": ["This hybrid has no fitted number, but its authors chose r²SCAN as its base by agreement with measured band gaps, and this crystal may have been among those compared."]}, "notes": ["The DFT code calculated the crystal as relaxed in r²SCAN, with no atom moved, in the dielectric-dependent hybrid DD-r²SCANH, which here is r²SCAN with 32.5% exact exchange at every range."], "values": {"band_gap_by_DD-r²SCANH_in_eV": 6.72, "excess_of_the_least_direct_gap_over_the_band_gap_by_DD-r²SCANH_in_eV": 0.14, "electronic_permittivity_by_r²SCAN": 3.07}, "structure": {"cell": {"a": 12.209, "b": 6.704, "c": 14.573, "beta": 90.2}, "sites": [["Na", "8f", 0.1266, 0.1345, 0.465], ["Zn", "4e", 0, 0.2315, 0.25], ["Zn", "8f", 0.0075, 0.3122, 0.868], ["Se", "8f", 0.1403, 0.33, 0.0682], ["Se", "8f", 0.1813, 0.1014, 0.7313], ["O", "8f", 0.0301, 0.4009, 0.14], ["O", "8f", 0.0679, 0.2107, 0.9845], ["O", "8f", 0.0982, 0.0879, 0.6368], ["O", "8f", 0.1274, 0.3088, 0.7808], ["O", "8f", 0.1283, 0.0892, 0.2964], ["O", "8f", 0.1752, 0.4515, 0.524]], "relaxed_in": "r²SCAN", "starting_structure": "a measured one from the Crystallography Open Database"}, "notes_on_the_results": {"notes": ["That share is the inverse of the electronic permittivity, which by perturbation theory in r²SCAN is 3.07, the mean of the principal values 2.94, 3.13 and 3.15.", "Band gap in DD-r²SCANH, with spin–orbit coupling: 6.72 eV, indirect, from the zone-boundary point k = (1, 0, 0) to a point near k = (0, 0.22, 0). The least direct gap is 6.86 eV, at a point near k = (0.88, 0, −0.3). Without the coupling the band gap is 6.73 eV. Here k is in the reciprocal axes of the conventional cell."]}, "run_times": {"this_calculation": ["r²SCAN DFPT permittivity and Born charges with their ground state (42 atoms, 16 k-points, further k-points of its own for the field's response): 56 s on 16 vCPUs (Intel Xeon).", "r²SCAN-based global hybrid single point with band energies (42 atoms, 9 k-points, bands at 8 k-points): 8.8 min on 16 vCPUs (Intel Xeon).", "r²SCAN+SOC single point with band energies (42 atoms, 15 k-points, with a search for the band edges over many further k-points): 49 s on 16 vCPUs (AMD EPYC).", "r²SCAN-based global hybrid+SOC single point with band energies (42 atoms, 9 k-points, bands at 3 k-points): 43 min on 8 vCPUs (AMD EPYC).", "Together these used 8.6 vCPU-hours."]}}